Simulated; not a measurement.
{"formula": "Sr2B5O9(OH)·H2O", "space_group": "P1", "property": "point defect", "of": {"defect": "Li on Sr's site", "site": ["Sr", "1a", 0.0033, 0.813, 0.4759]}, "method": {"name": "DD-RSH-CAM supercell at one k-point, with the atoms held where r²SCAN left them after a search in PBEsol, and corrected for its size", "program": "VASP 6.6.1, with our DFT code for the band gap and the permittivities, and pydefect 0.10.1 for the correction", "known_error": "Four deep acceptors' levels were 0.4 to 1.2 eV deeper than measured."}, "notes": ["Only the nearest neighbours are listed, so longer bonds may be left out.", "In our tests on nine oxides of Zn, Cd or main-group metals, DD-RSH-CAM's gap was always wider than the measured one, by 0.7 eV on average. So this gap may be too wide, and levels may lie nearer one edge or both than is given.", "The remaining notes are on the crystal's structure and ground state.", "The gap in r²SCAN is typically 20 to 30% too narrow, by our tests."], "caution": "Some of these results are doubtful; see the notes after them.", "structure": {"cell": {"a": 6.495, "b": 6.512, "c": 11.329, "alpha": 88.33, "beta": 86.12, "gamma": 61.37}, "sites": [["Sr", "1a", 0, 0, 0], ["Sr", "1a", 0.0033, 0.813, 0.4759], ["Sr", "1a", 0.4132, 0.9532, 0.6879], ["Sr", "1a", 0.4126, 0.4544, 0.1946], ["H", "1a", 0.925, 0.6468, 0.7259], ["H", "1a", 0.9633, 0.2597, 0.2273], ["H", "1a", 0.8685, 0.2076, 0.7617], ["H", "1a", 0.8976, 0.7481, 0.2353], ["H", "1a", 0.9232, 0.9395, 0.7349], ["H", "1a", 0.9198, 1.0316, 0.233], ["B", "1a", 0.3119, 0.3432, 0.9563], ["B", "1a", 0.353, 0.1617, 0.4163], ["B", "1a", 0.4028, 0.4138, 0.7477], ["B", "1a", 0.4158, 0.9181, 0.2393], ["B", "1a", 0.4949, 0.6029, 0.9089], ["B", "1a", 0.493, 0.4109, 0.5218], ["B", "1a", 0.5301, 0.9153, 0.0144], ["B", "1a", 0.5754, 0.7247, 0.4329], ["B", "1a", 0.8715, 0.5236, 0.9949], ["B", "1a", 0.9055, 0.3313, 0.4746], ["O", "1a", 0.0163, 0.7919, 0.2487], ["O", "1a", 0.0963, 0.3571, 0.0148], ["O", "1a", 0.1381, 0.1691, 0.4789], ["O", "1a", 0.3097, 0.3139, 0.8276], ["O", "1a", 0.3185, 0.5623, 0.9772], ["O", "1a", 0.3363, 0.1367, 0.2852], ["O", "1a", 0.3727, 0.372, 0.4266], ["O", "1a", 0.3987, 0.3584, 0.6333], ["O", "1a", 0.4004, 0.881, 0.1228], ["O", "1a", 0.4413, 0.8475, 0.9156], ["O", "1a", 0.441, 0.6571, 0.5192], ["O", "1a", 0.497, 0.5499, 0.7811], ["O", "1a", 0.5033, 0.7252, 0.3109], ["O", "1a", 0.5109, 0.1457, 0.0079], ["O", "1a", 0.5511, 0.9525, 0.4603], ["O", "1a", 0.7306, 0.4449, 0.9512], ["O", "1a", 0.7499, 0.2541, 0.5118], ["O", "1a", 0.7867, 0.7529, 0.0234], ["O", "1a", 0.8305, 0.5535, 0.4344], ["O", "1a", 0.8507, 0.2111, 0.2076], ["O", "1a", 0.8512, 0.7934, 0.6846], ["O", "1a", 0.9887, 0.0471, 0.7706]], "relaxed_in": "r²SCAN", "starting_structure": "a measured one from the Crystallography Open Database"}, "values": {"host_band_gap_eV": 9.53, "stable_charges": [0, -1], "further_charges_may_be_stable": true, "transition_levels": [{"charges": "0/-1", "above_valence_band_eV": 3.28, "below_conduction_band_eV": 6.25}]}, "ground_state": {"method": "r²SCAN", "program": "our DFT code", "energy_above_hull_meV_per_atom": 0, "magnetic_order": "none"}, "notes_on_the_results": {"notes": ["Charges from +1 to −1 were calculated, in a supercell of 126 atoms whose images lie 11.2 Å apart. There, at one mean-value k-point, away from Γ, VASP relaxed ten defect structures with PBEsol, and then, with r²SCAN, the best at each charge that the defect held. A relaxation stops, often at its first step in the second functional, once it is predicted to gain under 4 meV more in the first or 8 meV in the second, and that gain is counted. One that runs out of steps may have up to 50 meV left. The size correction (after Kumagai and Oba) uses a static permittivity of 6.6 to 8.7 by axis. Of three sites it is on the one that is lowest at a charge of −1, by 0.28 and 0.40 eV in PBEsol. Its other charges were started only there, and on another site its levels may differ. Of the four sites that Sr has, only three were calculated.", "VASP then ran DD-RSH-CAM on three of the defect's structures and on the perfect cell, with the atoms held. Those are the states that were stable in r²SCAN or might become so, and the hybrid hasn't tested any other charge. The valence-band top is the perfect cell's highest level, moved by r²SCAN's step from its k-point to the true top, and the gap of 9.5 eV is DD-RSH-CAM's by our DFT code. DD-RSH-CAM's share of exact exchange falls from 100% at short range to 38% at long range, which is the inverse of the crystal's electronic permittivity, and is half way between at 0.3 Å.", "As the Fermi level rises through the gap, the defect's charge goes from 0 to −1. (0/−1) lies 3.28 eV above the valence-band top and 6.25 eV below the conduction-band bottom. No positive state was found to be stable in the gap (but no starting structure put a second hole into the first one's distortion).", "Counting from the valence-band top, the study from r²SCAN's energies, in HSE06's gap of 7.0 eV, has (0/−1) at 2.25 eV. That puts (0/−1) 4.70 eV below HSE06's conduction-band bottom. That study's energy at a charge of 0 isn't plain r²SCAN's, whose self-interaction tends to spread a carrier. The trapped hole's energy is taken from its orbital, as calculated in the same structure without that carrier.", "At a charge of −1, it has 5 O at 1.97 to 2.53 Å and 3 H at 2.24 to 2.67 Å, where Sr had 8 O at 2.50 to 2.85 Å and 3 H at 2.95 to 3.02 Å (of which 3 O are now 3.05 to 3.62 Å away), and lies 0.8 Å off the site, and 2 H atoms have moved 0.9 to 1.0 Å towards the defect's site. At a charge of 0, with one unpaired electron and 95% of the atoms' spin on one O, it has 4 O at 1.90 to 2.57 Å and 3 H at 2.46 to 3.03 Å, where Sr had 8 O at 2.50 to 2.85 Å and 3 H at 2.95 to 3.02 Å (of which 4 O are now 2.79 to 3.78 Å away), and lies 1.0 Å off the site, and one H atom has moved 1.4 Å towards the defect's site.", "At a charge of −1, DD-RSH-CAM leaves a force of 1.4 eV/Å, net of any in the perfect cell, on an atom, so that state might gain up to some tenths of an eV by relaxing. With self-interaction taken out, the study in r²SCAN traps a hole 2.25 eV from the valence-band top, at a charge of 0. Methods can differ by half an eV or more on such a carrier, even on one structure.", "Another form of this crystal is 4 meV per atom lower, so this one may be unstable to a distortion that this supercell can't hold."]}, "run_times": {"this_property": ["Our DFT code, r²SCAN DFPT permittivity and Born charges with their ground state (42 atoms, 24 k-points, further k-points of its own for the field's response): 40 s on 16 vCPUs (Intel Xeon).", "Our DFT code, RPA@r²SCAN dielectric matrix at one q-point with its ground state (42 atoms, 4 k-points, 1,751 empty bands, 150 eV screening cutoff): 3.5 min on 16 vCPUs (Intel Xeon).", "Our DFT code, DD-RSH-CAM single point (42 atoms, 18 k-points): 3.5 min on 16 vCPUs (Intel Xeon).", "Our DFT code, DD-RSH-CAM's screened stand-in single point with band energies (42 atoms, 18 k-points, bands at 2 k-points): 5.5 min on 16 vCPUs (Intel Xeon).", "Our DFT code, r²SCAN single point (42 atoms, 24 k-points): 6 s on 16 vCPUs (AMD EPYC).", "Our DFT code, HSE06 single point with band energies (42 atoms, 18 k-points, bands at 2 k-points): 2.1 min on 16 vCPUs (AMD EPYC).", "Our DFT code, r²SCAN single point with band energies (42 atoms, 60 k-points, bands at 4 k-points): 10 s on 16 vCPUs (AMD EPYC).", "Our DFT code, r²SCAN DFPT Γ-point phonons, permittivity and Born charges with their ground state (42 atoms, 24 k-points, further k-points of its own for the field's response): 2.0 min on 16 vCPUs (AMD EPYC).", "pydefect, finite-size charge corrections, 23 runs: 2 to 4 s each on 4 vCPUs (AMD EPYC), summing to 59 s.", "Its runs, timed or not, include those on the perfect crystal, and the semilocal search for the defect's structures."]}}